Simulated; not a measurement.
{"formula": "Ga2TiO5", "space_group": "Cmcm", "property": "relaxed structure and formation energy", "method": {"name": "r²SCAN", "program": "dft", "known_error": "On oxides and halides in our tests, it missed measured formation enthalpies by 0.07 eV per atom and volumes by 1% on average. Its competing phases and elements may have used any of our builds. Put on one zero, their energies agreed within 0.13 meV per atom in nine of ten, but about one magnetic run in fifty ended in another state."}, "notes": ["A learned potential took the relaxation's first steps, and DFT finished it. No distortion of lower symmetry was looked for, except any that an order of spins or orbitals brings, so the crystal may be unstable against one.", "The hull is built from a list of measured and predicted phases of these elements, in the same method. Most of those were relaxed by a learned potential and then loosely by DFT, which in a few left the potential's cell as it was.", "In our tests the cohesive energies of 22 transition metals missed by 0.4 eV per atom on average, and a compound carries its elements' errors in proportion.", "A label such as O1 counts that element's sites, in the structure's order.", "The formation energy is relative to α-Ga, ω-Ti (lower in r²SCAN than its usual form) and O₂ molecules.", "The relaxed crystal is itself among the listed phases, one from the Materials Project.", "In a wide-gap oxide of Ti, V, Nb, Ta, Mo or W, the gap in r²SCAN is typically 0 to 15% below the measured edge of absorption, by our tests."], "structure": {"cell": {"a": 3.618, "b": 9.808, "c": 9.999}, "sites": [["Ga", "8f", 0, 0.1375, 0.0577], ["Ti", "4c", 0, 0.8217, 0.25], ["O", "4c", 0, 0.2507, 0.25], ["O", "8f", 0, 0.0459, 0.6186], ["O", "8f", 0, 0.3076, 0.5751]], "relaxed_in": "r²SCAN", "before_relaxation": {"source": "a calculated one from the Materials Project", "space_group": "Cmcm", "cell": {"a": 3.661, "b": 9.935, "c": 10.089}, "sites": [["Ga", "8f", 0, 0.1368, 0.0591], ["Ti", "4c", 0, 0.8208, 0.25], ["O", "4c", 0, 0.2487, 0.25], ["O", "8f", 0, 0.047, 0.6193], ["O", "8f", 0, 0.3076, 0.5754]]}}, "values": {"formation_energy_eV_per_atom": -2.509, "energy_above_hull_meV_per_atom": 43, "cohesive_energy_eV_per_atom": 5.58, "band_gap_eV": 3.39, "gap_is_direct": false, "least_direct_gap_eV": 3.48, "density_g_per_cm3": 5.0, "volume_Å3_per_atom": 11.09, "magnetic_order": "none", "dimensions_of_bonding": 3, "is_polar": false, "nearest_neighbours_Å": {"Ti–O": 1.85, "Ga–O": 1.9}, "neighbours": {"Ga": "6 O at 1.90 to 2.22 Å", "Ti": "6 O (2 at 1.85, 2 at 1.94 and 2 at 2.16 Å)", "O1": "2 Ti at 1.94 Å (138° apart) and 2 Ga at 2.22 Å", "O2": "1 Ti at 1.85 Å and 2 Ga at 1.90 and 1.98 Å", "O3": "3 Ga (2 at 1.90 and 1 at 2.13 Å, the nearest two 145° apart) and 1 Ti at 2.16 Å"}, "shortest_distances_of_other_pairs_Å": {"Ga–Ga": 2.93, "Ga–Ti": 3.1, "Ti–Ti": 3.62}, "lowest_mixture_of_other_formulas": [{"formula": "Ga2O3", "space_group": "C2/m", "share_of_atoms": 0.625, "formation_energy_eV_per_atom": -2.087, "structure_is_from": "the Materials Project"}, {"formula": "TiO2", "space_group": "I4_1/amd", "share_of_atoms": 0.375, "formation_energy_eV_per_atom": -3.326, "structure_is_from": "the Materials Project"}], "energy_above_that_mixture_meV_per_atom": 43}, "notes_on_the_results": {"notes": ["Through its 6 O, Ga shares edges with 3 Ga and 3 Ti, and corners with 3 Ga (Ga–O–Ga 120 to 145°) and 1 Ti. Through its 6 O, Ti shares edges with 6 Ga, and corners with 2 Ga and 2 Ti (Ti–O–Ti 138°).", "The TiO₂ in the mixture lies 14 meV per atom below its usual form, which is in space group P4_2/mnm (COD 9001681).", "Another structure of this formula, one from the Materials Project in space group P2_1, lies 3 meV per atom below the crystal, which counts as a tie, and has nearly the same volume.", "No moments survive from a start with parallel spins.", "The band gap is indirect, from a point near k = (0.44, 0.68, 0) to Γ. The least direct gap lies at Γ. Here k is in the reciprocal axes of the conventional cell."]}, "run_times": {"relaxation_and_ground_state": ["The learned potential PET-MAD, first guess at the structure, which DFT may not use (16 atoms): 15 s on 4 vCPUs (Intel Xeon).", "r²SCAN single point, 2 runs (16 atoms): 11 s (240 k-points) and 12 s (80 k-points, spin-polarised) on 4 vCPUs (AMD EPYC).", "r²SCAN relaxation (16 atoms, 80 k-points, 7 steps): 8 s on 16 vCPUs (AMD EPYC).", "r²SCAN single point with band energies (16 atoms, 80 k-points, bands at 85 k-points): 4 s on 16 vCPUs (AMD EPYC).", "r²SCAN single point with band energies (16 atoms, 80 k-points, bands at 14 k-points): 8 s on 4 vCPUs (AMD EPYC).", "Together these used 6.3 vCPU-minutes."]}}